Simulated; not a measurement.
{"formula": "HoAlO3", "space_group": "Pnma", "property": "infrared spectrum", "method": {"name": "r²SCAN, from the harmonic vibrations at Γ and the Born charges", "program": "our DFT code", "known_error": "In our tests of r²SCAN on 200 measured infrared and Raman lines of 41 crystals, half of the frequencies were within 1.6% and nine in ten within 7%, soft ones worst, but no intensity was compared with a measurement; none of those tests used our PAW files with 4f in the core."}, "notes": ["By symmetry, the optical modes are 7Ag + 5B1g + 7B2g + 5B3g, seen in Raman spectra alone; 9B1u + 7B2u + 9B3u, seen in infrared spectra alone; and 8Au, seen in neither.", "Only a few kinds of bond are examined in naming a mode's motion, so it may also stretch others.", "The lines are at their harmonic, transverse frequencies. Stability away from Γ wasn't calculated. Intensities are areas, averaged over directions and for a mole of the formula as it's written. A relative one has the largest as 100, and is null where symmetry forbids the line. Brackets give the direction of the field that is absorbed. Only the main shares of the kinetic energy are given.", "The remaining notes are on the crystal's structure and ground state.", "Ho is calculated as trivalent, with its 4f electrons held in the core, so their moment and levels are left out. Its PAW file is pslibrary's, regenerated with an added f projector that was set by agreement with VASP.", "The gap in r²SCAN is usually too narrow, but the 4f levels that are left out, above all Pr's and Tb's, can really lie inside a wide gap, and make the real one narrower still."], "caution": "Some of these results are doubtful; see the notes after them.", "structure": {"cell": {"a": 5.322, "b": 7.346, "c": 5.146}, "sites": [["Ho", "4c", 0.0567, 0.25, 0.4863], ["Al", "4a", 0, 0, 0], ["O", "4c", 0.4764, 0.25, 0.588], ["O", "8d", 0.2048, 0.5463, 0.7044]], "relaxed_in": "r²SCAN", "starting_structure": "a measured one from the Crystallography Open Database"}, "values": {"infrared_active_lines": 25, "strongest_line_cm-1": 448, "its_intensity_km_per_mol": 701, "total_intensity_km_per_mol": 4079, "highest_polar_longitudinal_frequency_cm-1": 763, "lines": [{"frequency_cm-1": 101, "symmetry": "Au", "relative_intensity": null, "raman_active": false, "kinetic_energy": "Ho 94%"}, {"frequency_cm-1": 115, "symmetry": "Ag", "relative_intensity": null, "raman_active": true, "kinetic_energy": "Ho 97%"}, {"frequency_cm-1": 118, "symmetry": "B2g", "relative_intensity": null, "raman_active": true, "kinetic_energy": "Ho 99%"}, {"frequency_cm-1": 127, "symmetry": "B3u (∥ a)", "relative_intensity": 0, "raman_active": false, "kinetic_energy": "Ho 91%"}, {"frequency_cm-1": 134, "symmetry": "B1u (∥ c)", "relative_intensity": 0, "raman_active": false, "kinetic_energy": "Ho 91%"}, {"frequency_cm-1": 144, "symmetry": "B3g", "relative_intensity": null, "raman_active": true, "kinetic_energy": "Ho 99%"}, {"frequency_cm-1": 148, "symmetry": "Ag", "relative_intensity": null, "raman_active": true, "kinetic_energy": "Ho 94%"}, {"frequency_cm-1": 162, "symmetry": "B2g", "relative_intensity": null, "raman_active": true, "kinetic_energy": "Ho 99%"}, {"frequency_cm-1": 175, "symmetry": "B1g", "relative_intensity": null, "raman_active": true, "kinetic_energy": "Ho 95%"}, {"frequency_cm-1": 209, "symmetry": "B2u (∥ b)", "relative_intensity": 47, "raman_active": false, "kinetic_energy": "O 56%, Ho 28%, Al 16%"}, {"frequency_cm-1": 214, "symmetry": "B1u (∥ c)", "relative_intensity": 52, "raman_active": false, "kinetic_energy": "O 52%, Ho 29%, Al 18%"}, {"frequency_cm-1": 235, "symmetry": "B3u (∥ a)", "relative_intensity": 45, "raman_active": false, "kinetic_energy": "O 47%, Ho 32%, Al 21%"}, {"frequency_cm-1": 243, "symmetry": "Au", "relative_intensity": null, "raman_active": false, "kinetic_energy": "O 65%, Al 31%"}, {"frequency_cm-1": 268, "symmetry": "B2u (∥ b)", "relative_intensity": 0, "raman_active": false, "kinetic_energy": "Al 52%, O 46%"}, {"frequency_cm-1": 271, "symmetry": "B1g", "relative_intensity": null, "raman_active": true, "kinetic_energy": "O 100%"}, {"frequency_cm-1": 277, "symmetry": "Ag", "relative_intensity": null, "raman_active": true, "kinetic_energy": "O 93%"}, {"frequency_cm-1": 304, "symmetry": "B2g", "relative_intensity": null, "raman_active": true, "kinetic_energy": "O 99%"}, {"frequency_cm-1": 348, "symmetry": "B3u (∥ a)", "relative_intensity": 7, "raman_active": false, "kinetic_energy": "O 61%, Al 38%"}, {"frequency_cm-1": 353, "symmetry": "Au", "relative_intensity": null, "raman_active": false, "kinetic_energy": "Al 80%, O 20%"}, {"frequency_cm-1": 355, "symmetry": "Ag", "relative_intensity": null, "raman_active": true, "kinetic_energy": "O 100%"}, {"frequency_cm-1": 369, "symmetry": "Au", "relative_intensity": null, "raman_active": false, "kinetic_energy": "O 66%, Al 34%"}, {"frequency_cm-1": 370, "symmetry": "B1u (∥ c)", "relative_intensity": 3, "raman_active": false, "kinetic_energy": "O 69%, Al 27%"}, {"frequency_cm-1": 386, "symmetry": "B3u (∥ a)", "relative_intensity": 6, "raman_active": false, "kinetic_energy": "O 71%, Al 28%"}, {"frequency_cm-1": 395, "symmetry": "B1u (∥ c)", "relative_intensity": 16, "raman_active": false, "kinetic_energy": "O 74%, Al 23%"}, {"frequency_cm-1": 395, "symmetry": "B3g", "relative_intensity": null, "raman_active": true, "kinetic_energy": "O 99%"}, {"frequency_cm-1": 403, "symmetry": "B1g", "relative_intensity": null, "raman_active": true, "kinetic_energy": "O 97%"}, {"frequency_cm-1": 419, "symmetry": "B2g", "relative_intensity": null, "raman_active": true, "kinetic_energy": "O 99%"}, {"frequency_cm-1": 420, "symmetry": "Ag", "relative_intensity": null, "raman_active": true, "kinetic_energy": "O 98%"}, {"frequency_cm-1": 431, "symmetry": "B3u (∥ a)", "relative_intensity": 24, "raman_active": false, "kinetic_energy": "O 60%, Al 35%"}, {"frequency_cm-1": 436, "symmetry": "B2u (∥ b)", "relative_intensity": 2, "raman_active": false, "kinetic_energy": "Al 57%, O 42%"}, {"frequency_cm-1": 440, "symmetry": "B1u (∥ c)", "relative_intensity": 60, "raman_active": false, "kinetic_energy": "Al 51%, O 49%", "motion": "stretches Al–O"}, {"frequency_cm-1": 448, "symmetry": "Au", "relative_intensity": null, "raman_active": false, "kinetic_energy": "O 61%, Al 39%", "motion": "stretches Al–O"}, {"frequency_cm-1": 448, "symmetry": "B3u (∥ a)", "relative_intensity": 100, "raman_active": false, "kinetic_energy": "Al 58%, O 42%", "motion": "stretches Al–O"}, {"frequency_cm-1": 450, "symmetry": "B2u (∥ b)", "relative_intensity": 96, "raman_active": false, "kinetic_energy": "Al 57%, O 43%", "motion": "stretches Al–O"}, {"frequency_cm-1": 469, "symmetry": "B1g", "relative_intensity": null, "raman_active": true, "kinetic_energy": "O 100%", "motion": "stretches Al–O"}, {"frequency_cm-1": 472, "symmetry": "Ag", "relative_intensity": null, "raman_active": true, "kinetic_energy": "O 100%", "motion": "stretches Al–O"}, {"frequency_cm-1": 474, "symmetry": "B3g", "relative_intensity": null, "raman_active": true, "kinetic_energy": "O 100%", "motion": "stretches Al–O"}, {"frequency_cm-1": 489, "symmetry": "B2u (∥ b)", "relative_intensity": 22, "raman_active": false, "kinetic_energy": "Al 92%", "motion": "stretches Al–O"}, {"frequency_cm-1": 490, "symmetry": "B1u (∥ c)", "relative_intensity": 46, "raman_active": false, "kinetic_energy": "O 62%, Al 38%", "motion": "stretches Al–O"}, {"frequency_cm-1": 492, "symmetry": "Au", "relative_intensity": null, "raman_active": false, "kinetic_energy": "Al 92%", "motion": "stretches Al–O"}, {"frequency_cm-1": 508, "symmetry": "B1u (∥ c)", "relative_intensity": 13, "raman_active": false, "kinetic_energy": "Al 81%, O 18%", "motion": "stretches Al–O"}, {"frequency_cm-1": 540, "symmetry": "B3g", "relative_intensity": null, "raman_active": true, "kinetic_energy": "O 100%"}, {"frequency_cm-1": 547, "symmetry": "B2g", "relative_intensity": null, "raman_active": true, "kinetic_energy": "O 100%"}, {"frequency_cm-1": 556, "symmetry": "Ag", "relative_intensity": null, "raman_active": true, "kinetic_energy": "O 100%"}, {"frequency_cm-1": 558, "symmetry": "B3u (∥ a)", "relative_intensity": 5, "raman_active": false, "kinetic_energy": "Al 54%, O 44%", "motion": "stretches Al–O"}, {"frequency_cm-1": 579, "symmetry": "B1u (∥ c)", "relative_intensity": 2, "raman_active": false, "kinetic_energy": "O 59%, Al 38%"}, {"frequency_cm-1": 594, "symmetry": "B2g", "relative_intensity": null, "raman_active": true, "kinetic_energy": "O 100%"}, {"frequency_cm-1": 612, "symmetry": "B2u (∥ b)", "relative_intensity": 0, "raman_active": false, "kinetic_energy": "O 93%", "motion": "stretches Al–O"}, {"frequency_cm-1": 617, "symmetry": "Au", "relative_intensity": null, "raman_active": false, "kinetic_energy": "O 85%, Al 15%", "motion": "stretches Al–O"}, {"frequency_cm-1": 634, "symmetry": "B3u (∥ a)", "relative_intensity": 8, "raman_active": false, "kinetic_energy": "O 95%", "motion": "stretches Al–O"}, {"frequency_cm-1": 637, "symmetry": "Au", "relative_intensity": null, "raman_active": false, "kinetic_energy": "O 93%", "motion": "stretches Al–O"}, {"frequency_cm-1": 656, "symmetry": "B2u (∥ b)", "relative_intensity": 18, "raman_active": false, "kinetic_energy": "O 92%", "motion": "stretches Al–O"}, {"frequency_cm-1": 663, "symmetry": "B1u (∥ c)", "relative_intensity": 7, "raman_active": false, "kinetic_energy": "O 94%", "motion": "stretches Al–O"}, {"frequency_cm-1": 679, "symmetry": "B1g", "relative_intensity": null, "raman_active": true, "kinetic_energy": "O 98%", "motion": "stretches Al–O"}, {"frequency_cm-1": 680, "symmetry": "B3u (∥ a)", "relative_intensity": 0, "raman_active": false, "kinetic_energy": "O 58%, Al 42%"}, {"frequency_cm-1": 707, "symmetry": "B2g", "relative_intensity": null, "raman_active": true, "kinetic_energy": "O 100%", "motion": "stretches Al–O"}, {"frequency_cm-1": 739, "symmetry": "B3g", "relative_intensity": null, "raman_active": true, "kinetic_energy": "O 100%", "motion": "stretches Al–O"}]}, "ground_state": {"method": "r²SCAN", "program": "our DFT code", "energy_above_hull_meV_per_atom": 0, "magnetic_order_without_4f_moments": "none"}, "notes_on_the_results": {"notes": ["The second strongest line, at 450 cm⁻¹, is 96% as strong as the strongest, so a small error could make them change places.", "The Born charges, as means over directions and each element's atoms, are 3.86 for Ho, 2.97 for Al and −2.27 for O.", "The remaining notes are on the crystal's structure and ground state.", "Learned potentials relaxed some other structures of this formula and put them higher, and DFT didn't calculate them, so one may still be lower."]}, "run_times": {"this_property": ["Our DFT code, r²SCAN DFPT Γ-point phonons, permittivity and Born charges with their ground state (20 atoms, 54 k-points, 96-point k-mesh for the field's response in a reduced basis): 3.5 min on 16 vCPUs (AMD EPYC)."]}}